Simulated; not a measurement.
{"formula": "Zr3Ni2AuAl3", "space_group": "P-62m", "property": "optical response and colour of a metal", "method": {"name": "r²SCAN", "program": "dft", "known_error": "In our tests on 21 metals, its reflectance near 633 nm missed the measured one by 4 percentage points in the median, but by 19 to 28 in copper, TiN and AuAl₂, and in an earlier test by 38 in VN."}, "notes": ["The spectrum is that of independent particles, without local fields or spin–orbit coupling. The free electrons' damping isn't calculated, but taken as 0.1 eV. The transitions between bands are smeared by 0.1 eV, and their lifetimes, which would smooth peaks and dips, are left out.", "A reflectance is a flat surface's at normal incidence, and the colour is that of its mirror reflection in daylight. They and ε are means over polarisations. The film is free-standing and has that mean ε, and the sunlight is AM1.5G. The sphere is far smaller than the wavelength, and a value for a range is a mean over photon energy. The dip is the lowest clear local minimum from 390 to 750 nm, and its place is only rough.", "The lowest plasmon is taken as the first energy at which ε₁ rises through zero with an ε₂ under 2, or under 5 if that zero is sharp. The strongest peak of energy loss can lie far higher. Over 8 eV ε₁ often grazes zero, so the plasmon can be many eV wide, and another zero could have counted. Its energy hasn't been tested against measurement."], "values": {"unscreened_plasma_energy_of_free_electrons_eV": 2.68, "least_unscreened_plasma_energy_over_polarisations_eV": 2.1, "polarisation_of_plasmon_and_onset": "along c", "lowest_plasmon_eV": 15.67, "interband_onset_eV": null, "reflectance_percent": {"450 nm": 54, "550 nm": 57, "633 nm": 54, "650 nm": 55}, "permittivity_at_633_nm": {"ε1": 2.8, "ε2": 24}, "dip_in_reflectance": {"wavelength_nm": 620, "reflectance_percent": 54}, "interband_ε2": {"0.5 eV": 53, "0.75 eV": 38, "1 eV": 31, "1.25 eV": 38, "1.5 eV": 32, "2 eV": 24, "3 eV": 14, "5 eV": 8.6}, "colour_CIELAB": {"L*": 80, "a*": -3, "b*": 2, "C*": 3}, "sunlight_absorbed_by_an_opaque_piece_percent": 42, "daylight_through_a_10_nm_film_percent": 18, "width_of_hyperbolic_range_eV": 0.0, "absorption_of_a_small_sphere_in_water_um2_per_um3": {"400 to 700 nm": 13, "700 to 1350 nm": 4.3}, "mean_interband_ε2_from_800_to_2500_nm": 37}, "structure": {"cell": {"a": 6.659, "c": 3.94}, "sites": [["Zr", "3f", 0.4265, 0, 0], ["Ni", "2d", "1/3", "2/3", 0.5], ["Au", "1a", 0, 0, 0], ["Al", "3g", 0.7414, 0, 0.5]], "relaxed_in": "r²SCAN", "starting_structure": "a calculated one from the Open Quantum Materials Database"}, "ground_state": {"method": "r²SCAN", "program": "dft", "energy_above_hull_meV_per_atom": 61, "magnetic_order": "none"}, "notes_on_the_results": {"notes": ["The free electrons' plasma energy is 2.68 eV (2.1 across c and 3.6 along c). The plasmon is given for light polarised along c, where the crystal conducts best. That polarisation's ε₁ first rises through zero at 1.36 eV, but with an ε₂ of 18 that is too damped to count as a plasmon. The lowest zero that is sharp, or has little loss, is the plasmon at 15.67 eV.", "Up to 8 eV, the mean ε₂ of the transitions between bands has local peaks of 9.8 at 4.6 eV and 8.0 at 7.3 eV. For light polarised along c, the ε₂ of the transitions between bands is already over 1 at 0.3 eV, the lowest energy that is looked at, so no onset is given. A clear window, in which it stays under 1 just above the plasmon, is looked for only where the plasmon lies under 5 eV.", "At 633 nm, depending on the polarisation, it reflects 57% across c and 49% along c, a contrast of 8 points.", "Between 0.5 and 5 eV, a small sphere of it in water absorbs with its most prominent peak at 4.07 eV, where its cross-section for each volume is 52 μm² per μm³ and ε is −1.7 + 6.8i for the polarisation that absorbs most. The sphere's plasmon needs ε₁ near −3.5 and a small ε₂.", "From 0.3 eV, the lowest energy that is looked at, to 1.35 eV, ε₁ is negative for one polarisation and positive for another, and that is the widest of several such stretches. But to count as hyperbolic it has to be larger in size than ε₂ in both, and no such range is 0.05 eV wide. Within that stretch it comes nearest at 0.96 eV, where ε is 28 + 33i across c and −18 + 32i along c."]}, "run_times": {"this_property": ["r²SCAN single point with independent-particle optics (9 atoms, 539 k-points, 122 bands, k·p interpolation between the k-points): 76 s on 4 vCPUs (AMD EPYC)."]}}